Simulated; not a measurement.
{"material": "amorphous Hf₁O₁.₂₂N₀.₅₂ on monolayer WSe₂", "family": "amorphous insulators on monolayer channels", "design": {"channel": "WSe2", "host": "Hf", "guest": null, "share": 0.1, "nitrogen": 0.3}, "what": "one periodic stack of amorphous Hf₁O₁.₂₂N₀.₅₂ and monolayer WSe₂, with two interfaces", "formula": "Hf44W12H8N24O56Se24", "method": "A stack is periodic, with one perfect trigonal prismatic sheet of 12 formula units between the two faces of a film of the insulator. The film was melted and quenched alone by the learned potential PET-MAD, with every mass set to 25 u, and four hydrogens on each face, which extra anions balance (two H₂O in an oxide). Restraints kept it within 21 Å, the anions apart, and each hydrogen on an anion near its face. That potential, with D3's dispersion, laid the sheet on the film and set the stack's height. Then r²SCAN+rVV10 relaxed its atoms for up to about eight steps at Γ, and r²SCAN at one other k-point lined up the sheet and the film's middle by the potentials at their atoms. The insulator's edges are medians over 6 cells of the glass alone, which PET-MAD quenched and r²SCAN relaxed. They are from PBE0 with 1/ε∞ of exact exchange, in one snapshot of PET-MAD's zero-point and 300 K vibrations. The sheet is cut from the 2H crystal, as r²SCAN+rVV10 relaxes that. Its edges are the free sheet's in HSE06, each moved as spin–orbit coupling moves r²SCAN's. The code is our DFT code, but for the crystal, the spin–orbit shifts and the glass's ε∞, which are VASP's.", "check_against_measurements": {"summary": "This method failed its check, against 20 barriers for holes by photoemission on MoS₂ and WS₂ of one or more layers. A change of insulator was 1.31 eV off (root mean square), where 0.5 was allowed and predicting no change gives 1.28. The values were 1.0 eV off, and the worst, one each of TiO₂ and ZnO, 2.5 eV. Three changes of channel on silica were 0.95 eV off, against 0.57. Six conduction edges by internal photoemission were from 0.4 eV too low to 1.4 eV too high. These figures are from before hydrogen was tethered to the anions in the melt. The channel's gap, which the barrier for electrons subtracts, is unchecked, as are the density, the permittivity and the bonds.", "properties": {}}, "caveats": ["The barriers rest on the dipoles of the film's faces, which the potential and the assumed amount of hydrogen set, and the standard errors leave that out. The potential feels no long-range field, and nothing keeps a film unpolarised. So a stack's barriers are for the film's middle, between faces whose own can differ by 2 eV. An insulator that is grown on a sheet may meet it quite differently, and its screening of the sheet's gap isn't included.", "A stack has a gap if r²SCAN gives it over 0.3 eV at its one k-point. The others are averaged in, and the mean is unsound if they are the majority.", "By our own rule, a cell is partly crystallised if its cations' strongest Bragg peak is over half a perfect crystal's. Glassy ones have 0.15 to 0.4 of it, and some lie between.", "The hybrid's gaps of these glasses can miss those of real films by about 2 eV either way. Silica's is 9.9 eV against a measured 8.9 (Afanas'ev and Stesmans, 2000).", "The quick quench leaves defects in some films, such as molecules of water, or silicon with under four anions."], "this_stack": {"electron_barrier_ev": 0.826, "hole_barrier_ev": 1.716, "r2scan_gap_at_one_k_point_ev": 2.265}, "mean_of_all_stacks": {"electron_barrier_ev": 1.164, "hole_barrier_ev": 1.382, "percent_with_a_gap": 100.0}, "partly_crystallised": false, "strongest_bragg_peak_of_the_cations": 0.193, "closest_pair_across_without_hydrogen": {"atoms": "Se–O", "angstrom": 3.03}, "hydrogens_on_no_anion": 0, "oxygens_with_two_or_more_hydrogens": 0, "quench_ps": 13.8, "structure_from_learned_potential": {"lattice_angstrom": [[11.424, 0.0, 0.0], [-5.712, 9.894, 0.0], [0.0, 0.0, 25.084]], "sites_fractional": [["W", 0.1613, 0.6728, 0.0651], ["Se", 0.8299, 0.3397, 0.9997], ["Se", 0.8288, 0.3404, 0.1319], ["W", 0.3267, 0.0045, 0.0657], ["Se", 0.9948, 0.6743, 0.9979], ["Se", 0.9952, 0.6725, 0.1319], ["W", 0.1618, 0.1731, 0.066], ["Se", 0.8255, 0.8387, 0.0017], ["Se", 0.8286, 0.8387, 0.1328], ["W", 0.328, 0.5059, 0.0663], ["Se", 0.9941, 0.1717, 0.0], ["Se", 0.9958, 0.1737, 0.1327], ["W", 0.4945, 0.8388, 0.0664], ["Se", 0.1622, 0.5056, 0.9992], ["Se", 0.1614, 0.5072, 0.1322], ["W", 0.4944, 0.34, 0.0655], ["Se", 0.1614, 0.0065, 0.9995], ["Se", 0.1614, 0.0059, 0.1322], ["W", 0.6605, 0.6717, 0.0668], ["Se", 0.3278, 0.3399, 0.9997], ["Se", 0.3289, 0.3394, 0.1323], ["W", 0.8279, 0.0063, 0.067], ["Se", 0.4949, 0.6724, 0.0], ["Se", 0.4941, 0.672, 0.133], ["W", 0.6631, 0.1725, 0.0658], ["Se", 0.3293, 0.8395, 0.9992], ["Se", 0.3267, 0.8386, 0.1321], ["W", 0.83, 0.507, 0.065], ["Se", 0.4953, 0.1721, 0.0002], ["Se", 0.4947, 0.1724, 0.1308], ["W", 0.9951, 0.8393, 0.066], ["Se", 0.6617, 0.5068, 0.9992], ["Se", 0.6632, 0.5047, 0.1312], ["W", 0.9959, 0.34, 0.0661], ["Se", 0.6618, 0.0049, 0.0002], ["Se", 0.661, 0.0064, 0.1329], ["Hf", 0.4555, 0.0842, 0.3164], ["O", 0.961, 0.621, 0.6282], ["N", 0.4772, 0.0384, 0.5766], ["O", 0.1804, 0.2373, 0.7459], ["Hf", 0.8985, 0.697, 0.8655], ["N", 0.1932, 0.0596, 0.6147], ["Hf", 0.8849, 0.9646, 0.8196], ["O", 0.9903, 0.2414, 0.4515], ["O", 0.143, 0.4865, 0.314], ["Hf", 0.5967, 0.0253, 0.6414], ["O", 0.8378, 0.7057, 0.4595], ["Hf", 0.1065, 0.8397, 0.6222], ["O", 0.8239, 0.463, 0.281], ["O", 0.681, 0.576, 0.354], ["O", 0.3473, 0.4379, 0.5286], ["Hf", 0.1788, 0.292, 0.4819], ["N", 0.6838, 0.2442, 0.7821], ["O", 0.2288, 0.7597, 0.634], ["Hf", 0.3343, 0.0727, 0.5384], ["O", 0.6922, 0.4426, 0.6866], ["Hf", 0.469, 0.2635, 0.4206], ["Hf", 0.0214, 0.772, 0.4931], ["O", 0.2822, 0.7466, 0.755], ["O", 0.2825, 0.662, 0.8512], ["O", 0.8821, 0.3699, 0.3867], ["O", 0.5872, 0.034, 0.3541], ["N", 0.4806, 0.145, 0.4757], ["Hf", 0.0397, 0.047, 0.564], ["Hf", 0.3439, 0.9463, 0.7517], ["Hf", 0.9992, 0.4344, 0.4489], ["Hf", 0.9807, 0.5033, 0.3291], ["Hf", 0.3023, 0.2478, 0.8214], ["O", 0.2679, 0.4051, 0.8205], ["O", 0.6778, 0.1859, 0.9008], ["O", 0.9694, 0.9675, 0.7429], ["N", 0.457, 0.6354, 0.7463], ["O", 0.4666, 0.6552, 0.4108], ["O", 0.7426, 0.5199, 0.5674], ["O", 0.5668, 0.454, 0.4554], ["O", 0.067, 0.7446, 0.8241], ["O", 0.3615, 0.7942, 0.377], ["O", 0.928, 0.0626, 0.6296], ["O", 0.7097, 0.8553, 0.4103], ["Hf", 0.0567, 0.2877, 0.8046], ["O", 0.3813, 0.2323, 0.8876], ["Hf", 0.8955, 0.2187, 0.5932], ["O", 0.6728, 0.8743, 0.808], ["O", 0.5902, 0.6652, 0.5077], ["Hf", 0.2839, 0.4477, 0.7277], ["O", 0.1059, 0.8586, 0.4227], ["Hf", 0.658, 0.8475, 0.5513], ["O", 0.5752, 0.2862, 0.3555], ["O", 0.9728, 0.8354, 0.5617], ["O", 0.9211, 0.786, 0.6708], ["Hf", 0.2589, 0.5832, 0.3761], ["O", 0.5048, 0.0532, 0.7072], ["N", 0.2066, 0.4776, 0.4465], ["O", 0.0059, 0.6117, 0.7349], ["N", 0.8588, 0.1376, 0.8068], ["Hf", 0.3856, 0.6138, 0.4886], ["Hf", 0.6718, 0.6543, 0.4211], ["O", 0.4021, 0.2107, 0.6877], ["O", 0.7282, 0.7852, 0.6125], ["O", 0.4498, 0.2863, 0.5567], ["O", 0.9956, 0.5807, 0.5022], ["N", 0.1019, 0.6147, 0.3945], ["Hf", 0.8247, 0.9092, 0.6804], ["Hf", 0.5732, 0.2981, 0.7368], ["N", 0.3196, 0.0599, 0.3723], ["Hf", 0.6077, 0.6042, 0.7809], ["N", 0.1696, 0.9041, 0.7076], ["Hf", 0.9874, 0.7733, 0.7475], ["O", 0.2928, 0.269, 0.42], ["Hf", 0.752, 0.6067, 0.6435], ["N", 0.1164, 0.454, 0.7454], ["O", 0.0043, 0.4156, 0.844], ["O", 0.2417, 0.3225, 0.6518], ["O", 0.7164, 0.0445, 0.5668], ["N", 0.53, 0.5226, 0.6197], ["O", 0.3109, 0.0976, 0.7771], ["O", 0.5215, 0.6327, 0.8507], ["O", 0.5598, 0.4946, 0.2462], ["N", 0.082, 0.2518, 0.5557], ["O", 0.6966, 0.0615, 0.4488], ["Hf", 0.6747, 0.0493, 0.7694], ["Hf", 0.9027, 0.4824, 0.568], ["Hf", 0.6322, 0.1279, 0.513], ["O", 0.7611, 0.2054, 0.6474], ["Hf", 0.2097, 0.443, 0.5942], ["Hf", 0.1621, 0.0572, 0.4137], ["Hf", 0.5659, 0.4852, 0.5367], ["N", 0.5125, 0.8198, 0.6089], ["O", 0.0893, 0.1394, 0.8384], ["N", 0.0262, 0.4275, 0.6159], ["Hf", 0.1164, 0.5785, 0.6765], ["N", 0.158, 0.0874, 0.4951], ["Hf", 0.7935, 0.3215, 0.8477], ["N", 0.8196, 0.7193, 0.7988], ["Hf", 0.2078, 0.8294, 0.3598], ["Hf", 0.6481, 0.4374, 0.2985], ["N", 0.6735, 0.9422, 0.6997], ["Hf", 0.8652, 0.0385, 0.4421], ["Hf", 0.1249, 0.5994, 0.8039], ["O", 0.992, 0.0366, 0.389], ["O", 0.6825, 0.6871, 0.7041], ["O", 0.487, 0.9478, 0.8061], ["O", 0.521, 0.2325, 0.259], ["Hf", 0.449, 0.7505, 0.8086], ["N", 0.9193, 0.8811, 0.8867], ["Hf", 0.5135, 0.685, 0.6636], ["O", 0.8554, 0.9632, 0.5136], ["O", 0.0466, 0.7124, 0.3092], ["N", 0.2967, 0.5684, 0.6599], ["N", 0.4991, 0.3987, 0.7787], ["Hf", 0.1936, 0.0941, 0.7022], ["N", 0.8204, 0.3, 0.5297], ["N", 0.4825, 0.8303, 0.4956], ["N", 0.2083, 0.8641, 0.5383], ["Hf", 0.4013, 0.3188, 0.6283], ["O", 0.3167, 0.9094, 0.2912], ["O", 0.805, 0.4938, 0.8702], ["O", 0.2621, 0.6118, 0.547], ["Hf", 0.3535, 0.8171, 0.5655], ["Hf", 0.5432, 0.8756, 0.4165], ["H", 0.5474, 0.5665, 0.2335], ["H", 0.0401, 0.738, 0.2732], ["H", 0.664, 0.1159, 0.3677], ["H", 0.5031, 0.2237, 0.221], ["H", 0.4566, 0.2249, 0.9002], ["H", 0.4389, 0.5485, 0.859], ["H", 0.6168, 0.0929, 0.8923], ["H", 0.9807, 0.9479, 0.9147]]}, "structure_after_r2scan": {"lattice_angstrom": [[11.424, 0.0, 0.0], [-5.712, 9.894, 0.0], [0.0, 0.0, 25.084]], "sites_fractional": [["W", 0.1329, 0.6862, 0.0663], ["Se", 0.7999, 0.3519, 0.0001], ["Se", 0.7998, 0.3543, 0.1335], ["W", 0.2978, 0.0177, 0.0667], ["Se", 0.9657, 0.6873, 0.9992], ["Se", 0.9653, 0.686, 0.1325], ["W", 0.1332, 0.1871, 0.0669], ["Se", 0.7964, 0.8536, 0.0012], ["Se", 0.7989, 0.8518, 0.1341], ["W", 0.2985, 0.519, 0.0671], ["Se", 0.9647, 0.1854, 0.0007], ["Se", 0.9669, 0.1873, 0.1338], ["W", 0.4653, 0.8524, 0.0678], ["Se", 0.1325, 0.5189, 0.9999], ["Se", 0.1323, 0.5204, 0.1336], ["W", 0.4654, 0.3539, 0.0659], ["Se", 0.1332, 0.0209, 0.0002], ["Se", 0.132, 0.0193, 0.1333], ["W", 0.6322, 0.6859, 0.067], ["Se", 0.2983, 0.3538, 0.9998], ["Se", 0.3, 0.353, 0.1335], ["W", 0.7983, 0.0192, 0.0681], ["Se", 0.4654, 0.6863, 0.0006], ["Se", 0.4655, 0.6851, 0.134], ["W", 0.6344, 0.1862, 0.0671], ["Se", 0.3003, 0.8526, 0.0], ["Se", 0.2975, 0.8519, 0.1337], ["W", 0.7992, 0.519, 0.0657], ["Se", 0.4673, 0.1851, 0.001], ["Se", 0.4652, 0.1866, 0.1319], ["W", 0.965, 0.8537, 0.0665], ["Se", 0.6324, 0.5204, 0.9991], ["Se", 0.6337, 0.5187, 0.1321], ["W", 0.9661, 0.3536, 0.0671], ["Se", 0.6322, 0.0178, 0.0013], ["Se", 0.6318, 0.0196, 0.1346], ["Hf", 0.4754, 0.0885, 0.3153], ["O", 0.9522, 0.6023, 0.6292], ["N", 0.4823, 0.0285, 0.5774], ["O", 0.1797, 0.2274, 0.7445], ["Hf", 0.8962, 0.6856, 0.8661], ["N", 0.1953, 0.039, 0.607], ["Hf", 0.8844, 0.9612, 0.8224], ["O", 0.9958, 0.2447, 0.4533], ["O", 0.1693, 0.4959, 0.3072], ["Hf", 0.606, 0.0128, 0.6412], ["O", 0.8522, 0.7071, 0.4564], ["Hf", 0.1044, 0.8268, 0.6244], ["O", 0.8404, 0.4711, 0.2782], ["O", 0.6972, 0.5784, 0.3533], ["O", 0.3524, 0.4274, 0.524], ["Hf", 0.1824, 0.2837, 0.4813], ["N", 0.6948, 0.2473, 0.7809], ["O", 0.2289, 0.7514, 0.6331], ["Hf", 0.3396, 0.0656, 0.5422], ["O", 0.6423, 0.4051, 0.6763], ["Hf", 0.4779, 0.2575, 0.4196], ["Hf", 0.0347, 0.7672, 0.4899], ["O", 0.2914, 0.7537, 0.7554], ["O", 0.2891, 0.6595, 0.8499], ["O", 0.9058, 0.3732, 0.3783], ["O", 0.6039, 0.0358, 0.3549], ["N", 0.4927, 0.1521, 0.4796], ["Hf", 0.038, 0.0313, 0.5622], ["Hf", 0.3512, 0.9538, 0.7488], ["Hf", 0.0235, 0.445, 0.4402], ["Hf", 0.0043, 0.5093, 0.3214], ["Hf", 0.3014, 0.2398, 0.8227], ["O", 0.2689, 0.3982, 0.8191], ["O", 0.6774, 0.177, 0.8993], ["O", 0.9589, 0.952, 0.747], ["N", 0.4596, 0.6318, 0.7469], ["O", 0.4824, 0.6547, 0.4083], ["O", 0.7465, 0.5126, 0.5642], ["O", 0.5756, 0.451, 0.453], ["O", 0.0673, 0.7374, 0.8257], ["O", 0.3794, 0.7953, 0.3751], ["O", 0.9718, 0.0582, 0.6415], ["O", 0.7241, 0.8564, 0.4098], ["Hf", 0.0601, 0.2851, 0.804], ["O", 0.3819, 0.2608, 0.8927], ["Hf", 0.9069, 0.2179, 0.5987], ["O", 0.6793, 0.8701, 0.8055], ["O", 0.5982, 0.6573, 0.506], ["Hf", 0.2922, 0.4405, 0.7292], ["O", 0.119, 0.8566, 0.4193], ["Hf", 0.6636, 0.8369, 0.5511], ["O", 0.5942, 0.2864, 0.3566], ["O", 0.9789, 0.8185, 0.5596], ["O", 0.9239, 0.7737, 0.6725], ["Hf", 0.2821, 0.5857, 0.3703], ["O", 0.5178, 0.055, 0.7051], ["N", 0.2221, 0.4752, 0.4402], ["O", 0.0219, 0.6183, 0.733], ["N", 0.8602, 0.1353, 0.8088], ["Hf", 0.3949, 0.6068, 0.4856], ["Hf", 0.6831, 0.6526, 0.4205], ["O", 0.3802, 0.182, 0.6919], ["O", 0.7474, 0.7882, 0.6118], ["O", 0.4572, 0.2817, 0.5662], ["O", 0.9995, 0.5692, 0.4966], ["N", 0.1227, 0.6166, 0.3885], ["Hf", 0.8268, 0.8956, 0.6838], ["Hf", 0.5506, 0.27, 0.7449], ["N", 0.3371, 0.0609, 0.3718], ["Hf", 0.609, 0.6011, 0.7823], ["N", 0.1724, 0.9192, 0.709], ["Hf", 0.9963, 0.7739, 0.7505], ["O", 0.3016, 0.2623, 0.4207], ["Hf", 0.7528, 0.5996, 0.6411], ["N", 0.1235, 0.4504, 0.7451], ["O", 0.0109, 0.4146, 0.8427], ["O", 0.2716, 0.3182, 0.6514], ["O", 0.7296, 0.0357, 0.5709], ["N", 0.5404, 0.5352, 0.6141], ["O", 0.3753, 0.1169, 0.7904], ["O", 0.5252, 0.6331, 0.8513], ["O", 0.5602, 0.4882, 0.2513], ["N", 0.087, 0.24, 0.5571], ["O", 0.707, 0.0598, 0.4508], ["Hf", 0.6833, 0.0519, 0.7656], ["Hf", 0.9111, 0.4795, 0.5656], ["Hf", 0.6352, 0.1179, 0.5165], ["O", 0.7858, 0.1749, 0.6614], ["Hf", 0.2288, 0.4325, 0.5945], ["Hf", 0.1697, 0.0535, 0.4117], ["Hf", 0.567, 0.4725, 0.5348], ["N", 0.518, 0.8116, 0.6066], ["O", 0.0911, 0.1328, 0.8376], ["N", 0.0401, 0.4236, 0.6137], ["Hf", 0.1215, 0.5652, 0.6763], ["N", 0.1534, 0.0779, 0.4924], ["Hf", 0.7997, 0.3146, 0.8481], ["N", 0.8206, 0.7053, 0.7987], ["Hf", 0.2272, 0.8332, 0.357], ["Hf", 0.6639, 0.437, 0.2995], ["N", 0.6623, 0.9127, 0.6983], ["Hf", 0.8754, 0.0387, 0.4426], ["Hf", 0.1318, 0.5992, 0.8037], ["O", 0.0033, 0.0424, 0.3881], ["O", 0.6847, 0.6735, 0.7035], ["O", 0.5006, 0.952, 0.8022], ["O", 0.5349, 0.2373, 0.2592], ["Hf", 0.4549, 0.7534, 0.8069], ["N", 0.9144, 0.8692, 0.8882], ["Hf", 0.5197, 0.686, 0.6654], ["O", 0.8585, 0.9537, 0.5127], ["O", 0.0673, 0.7193, 0.3052], ["N", 0.3025, 0.5601, 0.6604], ["N", 0.4924, 0.3973, 0.7759], ["Hf", 0.1725, 0.0981, 0.687], ["N", 0.8088, 0.2856, 0.5436], ["N", 0.4908, 0.8236, 0.4945], ["N", 0.2206, 0.858, 0.533], ["Hf", 0.4547, 0.3346, 0.6397], ["O", 0.3391, 0.9135, 0.2904], ["O", 0.8086, 0.4845, 0.8731], ["O", 0.2732, 0.6004, 0.5456], ["Hf", 0.3552, 0.8048, 0.5645], ["Hf", 0.5578, 0.8755, 0.4162], ["H", 0.5757, 0.5761, 0.2417], ["H", 0.0576, 0.7467, 0.2699], ["H", 0.6821, 0.1176, 0.3679], ["H", 0.507, 0.2339, 0.2224], ["H", 0.4563, 0.2494, 0.9036], ["H", 0.4425, 0.5507, 0.8613], ["H", 0.6066, 0.0906, 0.8868], ["H", 0.9723, 0.932, 0.9179]]}, "definitions": "The barrier for holes is the channel's valence edge less the insulator's, and that for electrons is the insulator's conduction edge less the channel's. By our own rule, the glass's valence edge passes over one filled level for every 20 anions, which in oxides usually puts it 0.2 to 0.7 eV under the highest, and with nitrogen can put it further. Its conduction edge passes over up to as many empty levels that are spread over fewer than ten atoms.", "run_times": ["r²SCAN and HSE06 on the channel in our DFT code, 2 runs (3 to 12 atoms): 24 to 45 s each on 16 vCPUs (AMD EPYC, Intel Xeon).", "melt, quench and vibrations of the glass with PET-MAD, 6 runs (104 atoms): 945 to 2,884 s each on 4 vCPUs (AMD EPYC, Intel Xeon).", "r²SCAN relaxation of the glass in our DFT code, 6 runs (104 atoms): 218 to 362 s each on 16 vCPUs (AMD EPYC, Intel Xeon).", "levels of the glass in our DFT code, once with HSE06 and twice with dielectric-dependent PBE0, 6 runs (104 atoms): 527 to 971 s each on 16 vCPUs (AMD EPYC, Intel Xeon).", "melt and quench of the film with PET-MAD, 16 runs (132 atoms): 1,892 to 2,523 s each on 4 vCPUs (AMD EPYC).", "relaxation of the sheet on the film with PET-MAD and D3, 16 runs (168 atoms): 308 to 618 s each on 4 vCPUs (AMD EPYC, Intel Xeon).", "r²SCAN+rVV10 relaxation of the stack in our DFT code, 16 runs (168 atoms): 92 to 351 s each on 16 vCPUs (AMD EPYC, Intel Xeon)."]}